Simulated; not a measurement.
{"formula": "C6H8Cl2CuN2", "space_group": "C2/m", "property": "relaxed structure and formation energy", "method": {"name": "r²SCAN+rVV10", "program": "dft", "known_error": "On molecular and organic crystals with hydrogen in our tests, none with a Hubbard U, it put 14 formation energies 0.1 eV per atom below their measured enthalpies, and made volumes 5% too small, on average. Its competing phases and elements may have used any of our builds. Put on one zero, their energies agreed within 0.13 meV per atom in nine of ten, but about one magnetic run in fifty ended in another state."}, "notes": ["The hull is built from a list of measured and predicted phases of these elements, in the same method. Most of those were relaxed by a learned potential and then loosely by DFT, which in a few left the potential's cell as it was.", "In our tests the cohesive energies of 22 transition metals missed by 0.4 eV per atom on average, and a compound carries its elements' errors in proportion.", "The formation energy leaves out zero-point energy, which matters with so much hydrogen.", "An organic compound can lie far above the hull and still keep, since its bonds change only over high barriers.", "The groups are judged by their atoms' distances, and leave out bonds to metals.", "A label such as H1 counts that element's sites, in the structure's order.", "The formation energy is relative to N₂ molecules, H₂ molecules, fcc Cu, graphite and Cl₂ molecules.", "Our list of phases has no other structure of this formula, so none was compared.", "r²SCAN binds monovalent Cu in halides too weakly against divalent Cu and the metal, by 0.3 to 0.5 eV for each Cu atom in our tests against measurement. So it makes the real CuCl, CuBr and CuI unstable, and halides with less Cu too stable.", "Its gap is called direct or indirect in the zone of the magnetic cell, which is twice as large as the crystal's primitive cell and folds its bands.", "Without a U, the gap in r²SCAN+rVV10 of a compound with moments on an open d shell can be several times too narrow.", "r²SCAN+rVV10 can choose the wrong magnetic order, or give one to a crystal that really has none."], "structure": {"cell": {"a": 12.538, "b": 6.845, "c": 9.427, "beta": 105.69}, "sites": [["N", "8j", 0.0409, 0.2014, 0.3242], ["H", "8j", 0.0647, 0.3584, 0.919], ["H", "8j", 0.1199, 0.1441, 1.0138], ["H", "8j", 0.1662, 0.1813, 0.5196], ["H", "8j", 0.1804, 0.2439, 0.8814], ["Cu", "4i", 0.4574, 0, 0.6646], ["C", "8j", 0.027, 0.1031, 0.7875], ["C", "8j", 0.1019, 0.2178, 0.9077], ["C", "8j", 0.1108, 0.1007, 0.4312], ["Cl", "4i", 0.3134, 0, 0.7646], ["Cl", "4i", 0.3688, 0, 0.3742]], "relaxed_in": "r²SCAN+rVV10", "before_relaxation": {"source": "a measured one from the Crystallography Open Database", "space_group": "C2/m", "cell": {"a": 12.819, "b": 6.903, "c": 9.576, "beta": 105.98}, "sites": [["N", "8j", 0.0383, 0.2013, 0.324], ["H", "8j", 0.0749, 0.3396, 0.9121], ["H", "8j", 0.1177, 0.1461, 0.9936], ["H", "8j", 0.1585, 0.1649, 0.5024], ["H", "8j", 0.1738, 0.2318, 0.881], ["Cu", "4i", 0.4591, 0, 0.6634], ["C", "8j", 0.03, 0.1022, 0.7848], ["C", "8j", 0.1059, 0.215, 0.9035], ["C", "8j", 0.1088, 0.0992, 0.4285], ["Cl", "4i", 0.3181, 0, 0.76], ["Cl", "4i", 0.3716, 0, 0.3786]]}}, "values": {"formation_energy_eV_per_atom": -0.205, "energy_above_hull_meV_per_atom": 241, "cohesive_energy_eV_per_atom": 4.48, "band_gap_eV": 1.45, "gap_is_direct": false, "least_direct_gap_eV": 1.49, "density_g_per_cm3": 2.07, "volume_Å3_per_atom": 10.25, "magnetic_order": "antiferromagnetic", "kind_of_order_is_decided_in_this_method": true, "net_moment_μB_per_formula_unit": 0.0, "covalent_groups_of_non_metals_per_formula_unit": {"C6H8N2": 1}, "dimensions_of_bonding": 1, "is_polar": false, "nearest_neighbours_Å": {"H–C": 1.08, "N–C": 1.33, "N–Cu": 2.05, "Cu–Cl": 2.25}, "neighbours": {"N": "2 C at 1.33 and 1.34 Å (119° apart) and 1 Cu at 2.05 Å", "H1, H2, H3 and H4": "1 C at 1.08 to 1.09 Å", "Cu": "2 N at 2.05 Å and 3 Cl (1 at 2.25, 1 at 2.30 and 1 at 2.66 Å) [CuN₂Cl₃ square pyramid]", "C1": "1 N at 1.34 Å and 2 C at 1.41 and 1.48 Å", "C2": "3 H at 1.09 Å and 1 C at 1.48 Å", "C3": "1 H at 1.08 Å, 1 N at 1.33 Å and 1 C at 1.38 Å (N–C–C 121°)", "Cl1": "1 Cu at 2.25 Å", "Cl2": "2 Cu at 2.30 and 2.66 Å (91° apart)"}, "shortest_distances_of_other_pairs_Å": {"Cu–C": 2.93, "Cu–Cu": 3.54}, "lowest_mixture_of_other_formulas": [{"formula": "NH4Cl", "space_group": "P-43m", "share_of_atoms": 0.632, "formation_energy_eV_per_atom": -0.706, "structure_is_from": "the Materials Project"}, {"formula": "C", "share_of_atoms": 0.316}, {"formula": "Cu", "share_of_atoms": 0.053}], "energy_above_that_mixture_meV_per_atom": 241}, "measured": ["Measured at 93 K: a = 12.819 Å, b = 6.903 Å, c = 9.576 Å and β = 105.98° (Jornet-Somoza et al., Inorganic Chemistry, 2012; COD 4329378). The relaxed volume is 4.4% smaller. In the measured cell, the relaxed fractional coordinates put every atom but H within 0.09 Å of its measured place, and every H within 0.21 Å. A measured place of H is often rough, above all where it was found with X-rays, which hardly see H and put it too near the atom that it is bonded to.", "Measured: volume 10.72 Å³/atom (93 K, diffraction)."], "notes_on_the_results": {"notes": ["DFT reaches this structure both by itself and after a learned potential has taken the relaxation's first steps. No distortion of lower symmetry was looked for, except any that an order of spins or orbitals brings, so the crystal may be unstable against one.", "Through its 2 N and 3 Cl, Cu shares an edge with 1 Cu. That count leaves out C.", "The strongest bonds, judged by their lengths, form chains, and the shortest contact between those is H–H at 2.42 Å. Between atoms other than H it is C–C at 3.46 Å.", "The relaxed crystal is itself among the listed phases, and the Materials Project or the COD lists a sample in its space group."]}, "run_times": {"relaxation_and_ground_state": ["The learned potential PET-MAD, first guess at the structure, which DFT may not use (38 atoms): 15 s on 4 vCPUs (Intel Xeon).", "r²SCAN+rVV10 single point, 17 runs (spin-polarised): from 7 s (38 atoms, 18 k-points, light settings) to 18 s (76 atoms, 16 k-points, light settings) on 16 vCPUs (AMD EPYC), summing to 3.4 min.", "r²SCAN+rVV10 single point (38 atoms, 18 k-points, light settings): 12 s on 4 vCPUs (AMD EPYC).", "r²SCAN+rVV10 relaxation, 6 runs (spin-polarised): from 16 s (38 atoms, 108 k-points, 2 steps) to 71 s (76 atoms, 64 k-points, 3 steps) on 16 vCPUs (AMD EPYC), summing to 3.4 min.", "r²SCAN+rVV10 single point with band energies, 2 runs (76 atoms, 64 k-points, spin-polarised): 97 s (bands at 30 k-points) and 1.7 min (bands at 68 k-points) on 16 vCPUs (AMD EPYC).", "Together these used 2.7 vCPU-hours."]}}